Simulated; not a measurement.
{"formula": "RbZrCl5", "space_group": "C2/c", "property": "electric field gradients and quadrupole couplings", "method": {"name": "r²SCAN+rVV10", "program": "dft", "known_error": "In our tests on 74 crystals, 83 quadrupole couplings of various elements lay typically 10% from the measured ones, and within 25% four times in five, though small ones can be far off."}, "notes": ["The gradients are for atoms at rest. Vzz is the tensor's principal value of largest size. A coupling is the size of eQVzz/h, for the isotope's tabulated quadrupole moment Q (Stone, IAEA, INDC(NDS)-0833, 2021). A site's number counts its element's sites in the structure's order.", "The remaining notes are on the crystal's structure and ground state.", "The gap of a halide in r²SCAN+rVV10 is typically 25 to 35% too narrow, by our tests."], "caution": "Some of these results are doubtful; see the notes after them.", "structure": {"cell": {"a": 11.951, "b": 7.174, "c": 10.362, "beta": 114.46}, "sites": [["Rb", "4e", 0, 0.4982, 0.25], ["Zr", "4a", 0, 0, 0], ["Cl", "4e", 0, 0.0308, 0.25], ["Cl", "8f", 0.1277, 0.2782, 1.0486], ["Cl", "8f", 0.1781, 0.1986, 0.6027]], "relaxed_in": "r²SCAN+rVV10", "starting_structure": "a calculated one from the Alexandria database"}, "values": {"sites": {"Rb": {"Vzz_1e21_V_per_m2": -2.11, "asymmetry": 0.34, "isotope": "87Rb", "quadrupole_coupling_size_MHz": 6.81, "highest_NQR_line_MHz": 3.47}, "Zr": {"Vzz_1e21_V_per_m2": 17.1, "asymmetry": 0.24, "isotope": "91Zr", "quadrupole_coupling_size_MHz": 72.6, "highest_NQR_line_MHz": 21.5}, "Cl1": {"Vzz_1e21_V_per_m2": 12.9, "asymmetry": 0.24, "Vzz_axis": "along c (towards a neighbouring Zr)", "isotope": "35Cl", "quadrupole_coupling_size_MHz": 25.6, "highest_NQR_line_MHz": 12.9}, "Cl2": {"Vzz_1e21_V_per_m2": -4.46, "asymmetry": 0.92, "Vzz_axis": "at 86° to its shortest bond (to Zr)", "isotope": "35Cl", "quadrupole_coupling_size_MHz": 8.82, "highest_NQR_line_MHz": 5.0}, "Cl3": {"Vzz_1e21_V_per_m2": 3.49, "asymmetry": 0.75, "Vzz_axis": "towards a neighbouring Zr", "isotope": "35Cl", "quadrupole_coupling_size_MHz": 6.89, "highest_NQR_line_MHz": 3.75}}}, "ground_state": {"method": "r²SCAN+rVV10", "program": "dft", "energy_above_hull_meV_per_atom": 73, "magnetic_order": "none"}, "notes_on_the_results": {"notes": ["By Löwdin's projections, Cl1's p orbital along the axis of Vzz holds 1.69 electrons, and the two across it 1.90 each on average; Cl2's p orbital along the axis of Vzz holds 1.88 electrons, and the two across it 1.80 each on average; Cl3's p orbital along the axis of Vzz holds 1.76 electrons, and the two across it 1.84 each on average. These counts move charge from anions to cations, so they compare only between sites with like neighbours, and to about 0.03 electron. In our tests such counts followed large changes of a gradient, but not always those of about 10%.", "Where the asymmetry is near 1, Vzz's sign and axis say little.", "The remaining notes are on the crystal's structure and ground state.", "The crystal's relaxation moved far from the starting structure."]}, "run_times": {"this_property": ["r²SCAN+rVV10 single point with electric field gradients (14 atoms, 96 k-points): 15 s on 16 vCPUs (Intel Xeon).", "r²SCAN+rVV10 single point (14 atoms, 96 k-points): 15 s on 16 vCPUs (Intel Xeon).", "Together these used 8.0 vCPU-minutes."]}}